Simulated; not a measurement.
{"formula": "K2ReI2Br4", "space_group": "C2/m", "property": "magnetic ground state among collinear orders", "method": {"name": "r²SCAN+rVV10", "program": "dft", "known_error": "On insulators without a U in our tests, it told rightly whether a magnet has a net moment or is an antiferromagnet in 124 of 135, missed measured ordered moments by 0.4 μB on average, and gave an order to 9 of 22 that really have none. Its competing phases and elements may have used any of our builds. Put on one zero, their energies agreed within 0.13 meV per atom in nine of ten, but about one magnetic run in fifty ended in another state."}, "notes": ["The moments are spins alone, and a site's is that within a sphere whose radius is about 0.4 of its atom's shortest bond. That holds only a third to three quarters of a 4d or 5d ion's spin.", "The values with spin–orbit coupling rest on a further run, with no atom moved and the spins started along c. All the others leave it out.", "Without a U, the gap in r²SCAN+rVV10 of a compound with moments on an open d shell can be several times too narrow.", "With spin–orbit coupling a gap in r²SCAN+rVV10 is usually too narrow, so it needn't be nearer the real one than the gap without.", "The magnetic orders were compared without spin–orbit coupling, which is strong on Re, and can change which is lowest."], "caution": "Some of these results are doubtful; see the notes after them.", "structure": {"cell": {"a": 13.063, "b": 7.392, "c": 7.538, "beta": 124.43}, "sites": [["K", "4i", 0.2499, 0, 0.7846], ["Re", "2a", 0, 0, 0], ["I", "4i", 0.2488, 0, 0.3155], ["Br", "8j", 0.0326, 0.2401, 0.7991]], "relaxed_in": "r²SCAN+rVV10", "starting_structure": "a calculated one, made by putting other elements into a structure from the Materials Project or the Crystallography Open Database and relaxing it with the learned potential PET-OMat"}, "values": {"magnetic_order": "antiferromagnetic", "kind_of_order_is_decided_in_this_method": true, "net_moment_μB_per_formula_unit": 0.0, "site_moments_μB": {"Re": [1.97, -1.97], "Br": [0.04, -0.04]}, "with_spin_orbit": {"sizes_of_spin_moments_μB": {"Re": 1.92}}, "without_it_on_the_same_k_points": {"sizes_of_spin_moments_μB": {"Re": 1.97}}, "list_of_orders": [{"order": "the ground state's order (spins opposed in none of the Re–Re pairs at 7.39 Å, all at 7.50 Å and none at 7.54 Å)", "energy_meV_per_magnetic_atom": -15.1}, {"order": "spins opposed in all of the Re–Re pairs at 7.39 Å, half at 7.50 Å and all at 7.54 Å", "energy_meV_per_magnetic_atom": -13.2}, {"order": "spins opposed in all of the Re–Re pairs at 7.39 Å, half at 7.50 Å and none at 7.54 Å", "energy_meV_per_magnetic_atom": -11.5}, {"order": "spins opposed in none of the Re–Re pairs at 7.39 Å, none at 7.50 Å and all at 7.54 Å", "energy_meV_per_magnetic_atom": -9.5}, {"order": "parallel spins", "energy_meV_per_magnetic_atom": 0}]}, "ground_state": {"method": "r²SCAN+rVV10", "program": "dft", "energy_above_hull_meV_per_atom": 8}, "notes_on_the_results": {"notes": ["By their coarse meshes of k-points, the list's energies can be several meV off.", "Spins are parallel out to 7.39 Å, and opposed in all of the Re–Re pairs at 7.50 Å and in none at 7.54 Å. The spins form alternating (100) layers, 5.4 Å apart. With its spins parallel, the net moment is 3.00 μB per formula unit, which counts the spin outside the spheres too.", "This is the lowest state found from seven collinear starts. The list's distances and energies, per Re, are from rougher runs with fewer k-points, on the structure relaxed from parallel spins. With the full k-points, and relaxed only where that promised a gain, this state lies 15.0 meV per Re below parallel spins. Relaxing this order promised next to no gain, so its structure is the one to which the parallel start relaxed. The list leaves out further states, from −9.3 up."]}}